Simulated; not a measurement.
{"material": "amorphous Ti₀.₈In₀.₂O₁.₃₈N₀.₃₅ on Si", "family": "amorphous insulators on silicon, germanium and other cubic channels", "design": {"channel": "Si", "host": "Ti", "guest": "In", "share": 0.2, "nitrogen": 0.2}, "what": "one periodic stack of amorphous Ti₀.₈In₀.₂O₁.₃₈N₀.₃₅ and Si(001), with two interfaces", "formula": "In9Ti36N19O73Si88", "method": "A stack is periodic, with two abrupt interfaces on Si(001), and has no native oxide, interlayer, hydrogen or fixed charge. The insulator has just enough extra anions to take the electrons of the faces' cut bonds. The insulator was melted and quenched between the faces by the learned potential PET-MAD, with every mass set to 25 u, under restraints that keep the channel whole, its back bonds free of anions, the anions apart and the film unpolarised. Then r²SCAN relaxed it for up to about eight steps at one k-point, with the channel's inner planes held, and lined up the two sides by the potentials at their atoms. The insulator's edges are medians over 6 cells of the glass alone, which PET-MAD quenched and r²SCAN relaxed. They are from PBE0 with 1/ε∞ of exact exchange, in one snapshot of PET-MAD's zero-point and 300 K vibrations. The channel's edges are HSE06's at r²SCAN's lattice, with the valence edge raised as spin–orbit coupling raises r²SCAN's. The code is our DFT code, but for the channel's lattice and spin–orbit shift and the glass's ε∞, which are VASP's.", "check_against_measurements": {"summary": "This method failed its check, against internal photoemission from one group on 12 channels and photoemission from seven groups on silicon. Between channels, a change in the insulator's conduction edge over the channel's valence edge was 0.68 eV off (root mean square), where 0.5 was allowed and predicting no change gives 0.70. A change of insulator was 0.69 eV off for electrons, against 0.64, and 0.87 for holes, against 0.92. Without silica, both were about twice as far off as predicting no change. Against internal photoemission, the conduction edges of insulators other than silica lay 0.5 eV too low on silicon, on average, and 0.5 eV too high on germanium. Barriers for holes were 0.7 eV too high on average, and Al₂O₃'s and HfO₂'s on silicon 0.9 to 2.3 eV too high. Nine of the alloy channels weren't compared, SiGe among them. The channel's gap, which the barrier for electrons subtracts, is unchecked, as are the density, the permittivity and the bonds.", "properties": {}}, "caveats": ["The potential feels no long-range field, and it sets where the ions near the interface end up, and so the interface's dipole. Melting eight pairs again in r²SCAN moved their mean barriers by up to 0.7 eV, and the standard errors leave that out.", "A stack has a gap if r²SCAN gives it over 0.3 eV at its one k-point. The others are averaged in, and the mean is unsound if they are the majority.", "By our own rule, a cell is partly crystallised if its cations' strongest Bragg peak is over half a perfect crystal's. Glassy ones have 0.15 to 0.4 of it, and some lie between.", "The hybrid's gaps of these glasses can miss those of real films by about 2 eV either way. Silica's is 9.9 eV against a measured 8.9 (Afanas'ev and Stesmans, 2000)."], "against_photoemission": "This very pair wasn't compared. In the check's TiO₂ on Si, the barrier for holes is 1.13 eV above one group's measured value. Nitrogen moves the valence edge, and this design may miss by another amount.", "this_stack": {"electron_barrier_ev": 0.643, "hole_barrier_ev": 1.776, "r2scan_gap_at_one_k_point_ev": 0.303}, "mean_of_all_stacks": {"electron_barrier_ev": null, "hole_barrier_ev": null, "percent_with_a_gap": 40.0}, "partly_crystallised": false, "strongest_bragg_peak_of_the_cations": 0.272, "mean_atom_of_the_channel_faces": {"bonds_to_insulator_anions": 2.0, "bonds_to_insulator_cations": 0.125, "bonds_along_the_face": 0.0, "share_with_under_four_bonds": 0.0}, "largest_force_left_ev_angstrom": 0.046, "quench_ps": 15.3, "structure_from_learned_potential": {"lattice_angstrom": [[10.88, 0.0, 0.0], [0.0, 10.88, 0.0], [0.0, 0.0, 31.497]], "sites_fractional": [["Si", 0.0134, 0.0255, 0.4333], ["Si", 0.2167, 0.2405, 0.435], ["Si", 0.9894, 0.4825, 0.4257], ["Si", 0.2763, 0.7687, 0.4319], ["Si", 0.486, 0.9774, 0.4333], ["Si", 0.7869, 0.2731, 0.4349], ["Si", 0.507, 0.5235, 0.4291], ["Si", 0.7148, 0.7322, 0.4331], ["Si", 0.1228, 0.3689, 0.3835], ["Si", 0.3763, 0.1336, 0.3949], ["Si", 0.1202, 0.8734, 0.3929], ["Si", 0.3746, 0.6304, 0.3844], ["Si", 0.6268, 0.3728, 0.393], ["Si", 0.8769, 0.1288, 0.3873], ["Si", 0.622, 0.8758, 0.3865], ["Si", 0.8703, 0.6308, 0.3909], ["Si", 0.9982, 0.2466, 0.3424], ["Si", 0.2504, 0.0025, 0.3492], ["Si", 0.9985, 0.7514, 0.3474], ["Si", 0.2499, 0.4997, 0.3445], ["Si", 0.5009, 0.2505, 0.3483], ["Si", 0.7507, 0.0011, 0.3458], ["Si", 0.5011, 0.7524, 0.3428], ["Si", 0.7486, 0.4999, 0.3472], ["Si", 0.125, 0.125, 0.3022], ["Si", 0.375, 0.375, 0.3022], ["Si", 0.125, 0.625, 0.3022], ["Si", 0.375, 0.875, 0.3022], ["Si", 0.625, 0.125, 0.3022], ["Si", 0.875, 0.375, 0.3022], ["Si", 0.625, 0.625, 0.3022], ["Si", 0.875, 0.875, 0.3022], ["Si", 0.0, 0.0, 0.2591], ["Si", 0.25, 0.25, 0.2591], ["Si", 0.0, 0.5, 0.2591], ["Si", 0.25, 0.75, 0.2591], ["Si", 0.5, 0.0, 0.2591], ["Si", 0.75, 0.25, 0.2591], ["Si", 0.5, 0.5, 0.2591], ["Si", 0.75, 0.75, 0.2591], ["Si", 0.125, 0.375, 0.2159], ["Si", 0.375, 0.125, 0.2159], ["Si", 0.125, 0.875, 0.2159], ["Si", 0.375, 0.625, 0.2159], ["Si", 0.625, 0.375, 0.2159], ["Si", 0.875, 0.125, 0.2159], ["Si", 0.625, 0.875, 0.2159], ["Si", 0.875, 0.625, 0.2159], ["Si", 0.0, 0.25, 0.1727], ["Si", 0.25, 0.0, 0.1727], ["Si", 0.0, 0.75, 0.1727], ["Si", 0.25, 0.5, 0.1727], ["Si", 0.5, 0.25, 0.1727], ["Si", 0.75, 0.0, 0.1727], ["Si", 0.5, 0.75, 0.1727], ["Si", 0.75, 0.5, 0.1727], ["Si", 0.125, 0.125, 0.1295], ["Si", 0.375, 0.375, 0.1295], ["Si", 0.125, 0.625, 0.1295], ["Si", 0.375, 0.875, 0.1295], ["Si", 0.625, 0.125, 0.1295], ["Si", 0.875, 0.375, 0.1295], ["Si", 0.625, 0.625, 0.1295], ["Si", 0.875, 0.875, 0.1295], ["Si", 0.0045, 0.9972, 0.0821], ["Si", 0.2493, 0.246, 0.0869], ["Si", 0.0032, 0.5008, 0.0845], ["Si", 0.2519, 0.7456, 0.0839], ["Si", 0.503, 0.9969, 0.0894], ["Si", 0.7546, 0.2454, 0.0865], ["Si", 0.5012, 0.5038, 0.0857], ["Si", 0.7488, 0.7513, 0.086], ["Si", 0.1326, 0.3705, 0.0416], ["Si", 0.3788, 0.1168, 0.0478], ["Si", 0.1431, 0.8772, 0.0376], ["Si", 0.3742, 0.6168, 0.0384], ["Si", 0.6348, 0.3799, 0.046], ["Si", 0.8661, 0.1174, 0.0384], ["Si", 0.6217, 0.8783, 0.0441], ["Si", 0.8751, 0.6314, 0.0423], ["Si", 0.9819, 0.2651, 0.002], ["Si", 0.3083, 0.9819, 0.9931], ["Si", 0.0019, 0.7556, 0.9991], ["Si", 0.2921, 0.4476, 0.9951], ["Si", 0.5045, 0.2483, 0.01], ["Si", 0.696, 0.0314, 0.9953], ["Si", 0.4873, 0.7668, 1.0], ["Si", 0.7748, 0.4806, 0.9993], ["Ti", 0.8514, 0.2575, 0.6993], ["Ti", 0.3863, 0.8285, 0.7116], ["In", 0.9717, 0.8554, 0.8996], ["O", 0.3104, 0.436, 0.7248], ["Ti", 0.9717, 0.0307, 0.6258], ["N", 0.3569, 0.7897, 0.8273], ["O", 0.3248, 0.9949, 0.7337], ["O", 0.4003, 0.5272, 0.804], ["O", 0.9183, 0.5632, 0.7971], ["O", 0.1184, 0.6963, 0.8926], ["N", 0.7718, 0.1657, 0.8165], ["O", 0.7379, 0.3782, 0.6784], ["Ti", 0.2089, 0.0409, 0.6842], ["In", 0.2068, 0.9124, 0.8291], ["Ti", 0.3343, 0.2941, 0.6745], ["In", 0.6499, 0.311, 0.8471], ["Ti", 0.0349, 0.6253, 0.8413], ["O", 0.4705, 0.0399, 0.5803], ["O", 0.0867, 0.536, 0.4592], ["O", 0.0212, 0.2196, 0.954], ["Ti", 0.9663, 0.9438, 0.7468], ["N", 0.275, 0.265, 0.8804], ["Ti", 0.6128, 0.5914, 0.9151], ["N", 0.6583, 0.751, 0.7909], ["Ti", 0.1122, 0.5682, 0.9287], ["O", 0.271, 0.4395, 0.6465], ["O", 0.7108, 0.0303, 0.5375], ["O", 0.4859, 0.7812, 0.5228], ["Ti", 0.2876, 0.6575, 0.8013], ["O", 0.1885, 0.2092, 0.7015], ["O", 0.897, 0.7135, 0.8629], ["N", 0.4379, 0.2333, 0.7269], ["O", 0.0005, 0.4795, 0.8952], ["O", 0.7671, 0.199, 0.4783], ["Ti", 0.5858, 0.3195, 0.709], ["Ti", 0.0079, 0.7672, 0.6726], ["O", 0.5552, 0.9852, 0.4777], ["O", 0.1256, 0.1219, 0.4435], ["O", 0.2774, 0.8619, 0.5745], ["O", 0.9398, 0.3829, 0.7222], ["O", 0.3896, 0.6898, 0.6723], ["O", 0.94, 0.0014, 0.4777], ["O", 0.1651, 0.5047, 0.8325], ["Ti", 0.2579, 0.5962, 0.7], ["O", 0.5634, 0.0241, 0.7774], ["O", 0.6913, 0.5254, 0.6147], ["N", 0.2471, 0.4745, 0.9436], ["O", 0.1761, 0.3596, 0.5716], ["O", 0.3359, 0.1604, 0.6407], ["Ti", 0.7484, 0.8435, 0.6223], ["O", 0.6141, 0.7431, 0.8851], ["N", 0.4845, 0.2531, 0.8138], ["O", 0.9394, 0.8391, 0.9628], ["O", 0.9858, 0.2259, 0.5193], ["In", 0.4677, 0.3, 0.5049], ["Ti", 0.2904, 0.7604, 0.6279], ["O", 0.7072, 0.7333, 0.6659], ["N", 0.2957, 0.7101, 0.7434], ["O", 0.9065, 0.1185, 0.7496], ["O", 0.6933, 0.81, 0.5701], ["O", 0.5464, 0.829, 0.7212], ["N", 0.4199, 0.8862, 0.9707], ["O", 0.1024, 0.5495, 0.7311], ["O", 0.499, 0.361, 0.6597], ["N", 0.6583, 0.253, 0.5888], ["Ti", 0.5898, 0.389, 0.6085], ["O", 0.5094, 0.2623, 0.8994], ["N", 0.1563, 0.6959, 0.6575], ["O", 0.2605, 0.7077, 0.4783], ["O", 0.573, 0.4251, 0.7514], ["O", 0.8606, 0.9945, 0.8728], ["Ti", 0.869, 0.1069, 0.5169], ["Ti", 0.7607, 0.5659, 0.6658], ["Ti", 0.4184, 0.1073, 0.768], ["O", 0.6998, 0.9998, 0.6313], ["O", 0.8856, 0.3851, 0.443], ["Ti", 0.4165, 0.3875, 0.7747], ["O", 0.9439, 0.7578, 0.7327], ["Ti", 0.9347, 0.5774, 0.7382], ["O", 0.725, 0.5176, 0.9525], ["N", 0.0674, 0.9489, 0.7001], ["N", 0.9233, 0.8573, 0.6311], ["N", 0.4066, 0.3394, 0.9804], ["In", 0.7527, 0.6347, 0.8284], ["O", 0.7521, 0.2314, 0.9015], ["O", 0.3289, 0.0648, 0.8202], ["O", 0.757, 0.5947, 0.7282], ["O", 0.6176, 0.6207, 0.4413], ["O", 0.5702, 0.7095, 0.9609], ["O", 0.2425, 0.1157, 0.5489], ["O", 0.9184, 0.1675, 0.659], ["Ti", 0.6306, 0.8707, 0.5181], ["O", 0.8821, 0.3752, 0.9844], ["O", 0.0218, 0.2209, 0.8672], ["Ti", 0.1481, 0.2497, 0.5319], ["Ti", 0.3085, 0.0378, 0.5925], ["O", 0.0685, 0.6332, 0.9789], ["Ti", 0.3853, 0.3702, 0.9204], ["O", 0.1156, 0.7332, 0.8094], ["In", 0.5358, 0.8575, 0.8269], ["O", 0.475, 0.5122, 0.9077], ["O", 0.4455, 0.4032, 0.5737], ["Ti", 0.3012, 0.4752, 0.5891], ["N", 0.6977, 0.9685, 0.9446], ["In", 0.1248, 0.3519, 0.7409], ["Ti", 0.7231, 0.0623, 0.892], ["O", 0.3693, 0.8839, 0.4374], ["Ti", 0.56, 0.8798, 0.9247], ["O", 0.2441, 0.5569, 0.5356], ["In", 0.9068, 0.3278, 0.913], ["O", 0.7329, 0.7978, 0.4788], ["O", 0.0377, 0.9917, 0.7988], ["N", 0.5553, 0.997, 0.8768], ["N", 0.2293, 0.3178, 0.4823], ["O", 0.3237, 0.9142, 0.6594], ["Ti", 0.4194, 0.1667, 0.8598], ["O", 0.6952, 0.4903, 0.8657], ["O", 0.2549, 0.3056, 0.7917], ["Ti", 0.9474, 0.1474, 0.8148], ["N", 0.36, 0.6456, 0.591], ["O", 0.2605, 0.0788, 0.9592], ["O", 0.9268, 0.0608, 0.5737], ["Ti", 0.6996, 0.7684, 0.7353], ["In", 0.1503, 0.135, 0.9119], ["Ti", 0.2468, 0.5067, 0.482], ["O", 0.0291, 0.285, 0.7958], ["O", 0.9226, 0.6021, 0.6694], ["O", 0.1425, 0.0399, 0.6262], ["Ti", 0.6326, 0.0895, 0.586], ["N", 0.4143, 0.4832, 0.4688], ["O", 0.603, 0.1511, 0.9876], ["O", 0.7851, 0.9267, 0.7451], ["Ti", 0.7255, 0.0817, 0.7657], ["Ti", 0.1587, 0.3354, 0.8377], ["O", 0.6971, 0.1876, 0.7215], ["O", 0.1257, 0.9618, 0.8857], ["Ti", 0.3367, 0.7292, 0.5397]]}, "structure_after_r2scan": {"lattice_angstrom": [[10.88, 0.0, 0.0], [0.0, 10.88, 0.0], [0.0, 0.0, 31.497]], "sites_fractional": [["Si", 0.0126, 0.0291, 0.4344], ["Si", 0.2168, 0.2421, 0.4355], ["Si", 0.9906, 0.4845, 0.4266], ["Si", 0.277, 0.7715, 0.4326], ["Si", 0.4872, 0.9787, 0.4335], ["Si", 0.7872, 0.2772, 0.4358], ["Si", 0.5075, 0.527, 0.4306], ["Si", 0.716, 0.734, 0.434], ["Si", 0.1235, 0.3707, 0.3837], ["Si", 0.3761, 0.1349, 0.3947], ["Si", 0.1197, 0.8761, 0.3931], ["Si", 0.3734, 0.6316, 0.3847], ["Si", 0.6266, 0.376, 0.3929], ["Si", 0.875, 0.1307, 0.3878], ["Si", 0.6238, 0.8771, 0.3867], ["Si", 0.8711, 0.6327, 0.3911], ["Si", 0.9985, 0.2472, 0.3433], ["Si", 0.251, 0.0033, 0.3495], ["Si", 0.9995, 0.7523, 0.3475], ["Si", 0.2505, 0.5003, 0.3446], ["Si", 0.5017, 0.2516, 0.3484], ["Si", 0.7515, 0.0018, 0.3458], ["Si", 0.5018, 0.7528, 0.3438], ["Si", 0.7497, 0.5009, 0.3478], ["Si", 0.125, 0.125, 0.3022], ["Si", 0.375, 0.375, 0.3022], ["Si", 0.125, 0.625, 0.3022], ["Si", 0.375, 0.875, 0.3022], ["Si", 0.625, 0.125, 0.3022], ["Si", 0.875, 0.375, 0.3022], ["Si", 0.625, 0.625, 0.3022], ["Si", 0.875, 0.875, 0.3022], ["Si", 0.0, 0.0, 0.2591], ["Si", 0.25, 0.25, 0.2591], ["Si", 0.0, 0.5, 0.2591], ["Si", 0.25, 0.75, 0.2591], ["Si", 0.5, 0.0, 0.2591], ["Si", 0.75, 0.25, 0.2591], ["Si", 0.5, 0.5, 0.2591], ["Si", 0.75, 0.75, 0.2591], ["Si", 0.125, 0.375, 0.2159], ["Si", 0.375, 0.125, 0.2159], ["Si", 0.125, 0.875, 0.2159], ["Si", 0.375, 0.625, 0.2159], ["Si", 0.625, 0.375, 0.2159], ["Si", 0.875, 0.125, 0.2159], ["Si", 0.625, 0.875, 0.2159], ["Si", 0.875, 0.625, 0.2159], ["Si", 0.0, 0.25, 0.1727], ["Si", 0.25, 0.0, 0.1727], ["Si", 0.0, 0.75, 0.1727], ["Si", 0.25, 0.5, 0.1727], ["Si", 0.5, 0.25, 0.1727], ["Si", 0.75, 0.0, 0.1727], ["Si", 0.5, 0.75, 0.1727], ["Si", 0.75, 0.5, 0.1727], ["Si", 0.125, 0.125, 0.1295], ["Si", 0.375, 0.375, 0.1295], ["Si", 0.125, 0.625, 0.1295], ["Si", 0.375, 0.875, 0.1295], ["Si", 0.625, 0.125, 0.1295], ["Si", 0.875, 0.375, 0.1295], ["Si", 0.625, 0.625, 0.1295], ["Si", 0.875, 0.875, 0.1295], ["Si", 0.0037, 0.9973, 0.0827], ["Si", 0.2483, 0.246, 0.0872], ["Si", 0.0019, 0.5011, 0.0848], ["Si", 0.2506, 0.746, 0.0844], ["Si", 0.5019, 0.9974, 0.0897], ["Si", 0.7533, 0.2459, 0.0869], ["Si", 0.5, 0.5043, 0.0862], ["Si", 0.7486, 0.751, 0.0866], ["Si", 0.1285, 0.3684, 0.0419], ["Si", 0.3758, 0.1161, 0.0481], ["Si", 0.1409, 0.8779, 0.0382], ["Si", 0.3705, 0.6146, 0.0389], ["Si", 0.6312, 0.3791, 0.0468], ["Si", 0.8626, 0.1145, 0.0392], ["Si", 0.6193, 0.8752, 0.0449], ["Si", 0.8718, 0.6297, 0.0426], ["Si", 0.9763, 0.263, 0.0029], ["Si", 0.3029, 0.9816, 0.9946], ["Si", 0.0002, 0.7548, 0.0007], ["Si", 0.2872, 0.4455, 0.9965], ["Si", 0.5019, 0.247, 0.0111], ["Si", 0.6907, 0.0291, 0.9969], ["Si", 0.4835, 0.7651, 0.0015], ["Si", 0.7698, 0.479, 0.0005], ["Ti", 0.8496, 0.261, 0.7009], ["Ti", 0.3838, 0.8375, 0.7111], ["In", 0.9631, 0.8546, 0.9005], ["O", 0.307, 0.4429, 0.7245], ["Ti", 0.969, 0.0357, 0.6262], ["N", 0.3546, 0.8003, 0.8266], ["O", 0.3228, 0.0007, 0.7329], ["O", 0.3855, 0.5321, 0.8055], ["O", 0.913, 0.5664, 0.7976], ["O", 0.1145, 0.6931, 0.8931], ["N", 0.7674, 0.1702, 0.8153], ["O", 0.7369, 0.3852, 0.681], ["Ti", 0.2063, 0.0474, 0.6835], ["In", 0.1991, 0.9171, 0.8286], ["Ti", 0.3331, 0.2992, 0.6739], ["In", 0.6451, 0.3113, 0.8481], ["Ti", 0.0311, 0.6235, 0.8434], ["O", 0.4716, 0.0424, 0.5822], ["O", 0.0873, 0.5388, 0.4599], ["O", 0.0136, 0.2169, 0.9545], ["Ti", 0.962, 0.9467, 0.7455], ["N", 0.2691, 0.2606, 0.8815], ["Ti", 0.6068, 0.5911, 0.9161], ["N", 0.6578, 0.7586, 0.7915], ["Ti", 0.1068, 0.5673, 0.9309], ["O", 0.2716, 0.4438, 0.646], ["O", 0.711, 0.0335, 0.5378], ["O", 0.4875, 0.7858, 0.5227], ["Ti", 0.2858, 0.6711, 0.7998], ["O", 0.1873, 0.2147, 0.7009], ["O", 0.8925, 0.7129, 0.8633], ["N", 0.4358, 0.24, 0.7268], ["O", 0.9821, 0.4887, 0.9018], ["O", 0.7663, 0.2052, 0.4795], ["Ti", 0.5836, 0.3278, 0.7099], ["Ti", 0.0052, 0.7681, 0.6723], ["O", 0.557, 0.9889, 0.4777], ["O", 0.1249, 0.1246, 0.4443], ["O", 0.279, 0.8643, 0.5742], ["O", 0.9382, 0.3874, 0.7235], ["O", 0.3868, 0.6947, 0.6725], ["O", 0.9396, 0.004, 0.4787], ["O", 0.1439, 0.4899, 0.837], ["Ti", 0.2559, 0.6013, 0.6994], ["O", 0.5572, 0.0322, 0.7774], ["O", 0.6906, 0.527, 0.6157], ["N", 0.2402, 0.4683, 0.9448], ["O", 0.1769, 0.3615, 0.571], ["O", 0.3332, 0.1655, 0.6404], ["Ti", 0.7479, 0.847, 0.6229], ["O", 0.6069, 0.7431, 0.8856], ["N", 0.4784, 0.2588, 0.8149], ["O", 0.9359, 0.8353, 0.9639], ["O", 0.9875, 0.2283, 0.5195], ["In", 0.4688, 0.2989, 0.5021], ["Ti", 0.2915, 0.7637, 0.6275], ["O", 0.7047, 0.7371, 0.6662], ["N", 0.2911, 0.7204, 0.7423], ["O", 0.9015, 0.1212, 0.7491], ["O", 0.6924, 0.8147, 0.5707], ["O", 0.5433, 0.8351, 0.7217], ["N", 0.4151, 0.8849, 0.9731], ["O", 0.1003, 0.5557, 0.7314], ["O", 0.4993, 0.3661, 0.6599], ["N", 0.6605, 0.2544, 0.5913], ["Ti", 0.5879, 0.392, 0.6081], ["O", 0.5039, 0.2622, 0.9002], ["N", 0.1553, 0.699, 0.6565], ["O", 0.2612, 0.7102, 0.4788], ["O", 0.567, 0.433, 0.7528], ["O", 0.8494, 0.9915, 0.8735], ["Ti", 0.8685, 0.1118, 0.5173], ["Ti", 0.7591, 0.5696, 0.6663], ["Ti", 0.4119, 0.1157, 0.768], ["O", 0.7007, 0.003, 0.6326], ["O", 0.8871, 0.3874, 0.4439], ["Ti", 0.411, 0.3946, 0.7754], ["O", 0.9442, 0.7625, 0.7327], ["Ti", 0.9326, 0.5819, 0.7393], ["O", 0.7166, 0.5157, 0.9541], ["N", 0.0662, 0.9544, 0.7], ["N", 0.9226, 0.8618, 0.6317], ["N", 0.4023, 0.3387, 0.982], ["In", 0.7468, 0.6367, 0.8289], ["O", 0.746, 0.2299, 0.9023], ["O", 0.3231, 0.0687, 0.8203], ["O", 0.7553, 0.601, 0.7288], ["O", 0.6175, 0.6243, 0.4422], ["O", 0.5653, 0.7112, 0.9614], ["O", 0.2439, 0.1163, 0.5488], ["O", 0.9162, 0.1722, 0.6602], ["Ti", 0.6322, 0.8751, 0.5181], ["O", 0.8767, 0.3735, 0.986], ["O", 0.0153, 0.2205, 0.8671], ["Ti", 0.1499, 0.2509, 0.532], ["Ti", 0.3081, 0.0392, 0.5931], ["O", 0.0748, 0.6353, 0.9816], ["Ti", 0.3796, 0.3685, 0.9221], ["O", 0.1162, 0.7293, 0.8107], ["In", 0.5347, 0.8648, 0.827], ["O", 0.4688, 0.5119, 0.91], ["O", 0.4456, 0.4045, 0.5732], ["Ti", 0.3016, 0.4779, 0.5883], ["N", 0.6892, 0.9662, 0.946], ["In", 0.1234, 0.3565, 0.7406], ["Ti", 0.7148, 0.0609, 0.8944], ["O", 0.3719, 0.8846, 0.438], ["Ti", 0.5508, 0.8775, 0.926], ["O", 0.2437, 0.5619, 0.5363], ["In", 0.9006, 0.327, 0.9136], ["O", 0.7364, 0.7999, 0.4796], ["O", 0.0325, 0.9924, 0.7981], ["N", 0.5479, 0.9986, 0.8782], ["N", 0.2309, 0.3199, 0.4824], ["O", 0.3216, 0.9204, 0.658], ["Ti", 0.4145, 0.1681, 0.8603], ["O", 0.6876, 0.4923, 0.866], ["O", 0.2532, 0.3055, 0.79], ["Ti", 0.9419, 0.1478, 0.8141], ["N", 0.3628, 0.6488, 0.5909], ["O", 0.2538, 0.0755, 0.9598], ["O", 0.9224, 0.0672, 0.5746], ["Ti", 0.6956, 0.7729, 0.7355], ["In", 0.143, 0.1323, 0.913], ["Ti", 0.2473, 0.5078, 0.483], ["O", 0.0277, 0.281, 0.7949], ["O", 0.9212, 0.6046, 0.6698], ["O", 0.1396, 0.0441, 0.6258], ["Ti", 0.634, 0.0908, 0.5868], ["N", 0.4157, 0.4868, 0.4703], ["O", 0.5998, 0.1495, 0.9887], ["O", 0.7803, 0.9314, 0.7432], ["Ti", 0.7198, 0.0847, 0.7649], ["Ti", 0.1548, 0.3251, 0.8372], ["O", 0.693, 0.1945, 0.7218], ["O", 0.1164, 0.961, 0.8855], ["Ti", 0.3383, 0.7323, 0.5392]]}, "definitions": "The barrier for holes is the channel's valence edge less the insulator's, and that for electrons is the insulator's conduction edge less the channel's. By our own rule, the glass's valence edge passes over one filled level for every 20 anions, which in oxides usually puts it 0.2 to 0.7 eV under the highest, and with nitrogen can put it further. Its conduction edge passes over up to as many empty levels that are spread over fewer than ten atoms.", "notes_on_the_results": {"why_null": "Most of this design's stacks have no gap, so charge can cross their interfaces and pin the line-up. The mean barriers are left null, as are those of each stack with no gap."}, "run_times": ["r²SCAN and HSE06 on the channel's crystal in our DFT code (8 atoms): 26 s on 16 vCPUs (Intel Xeon).", "melt, quench and vibrations of the glass with PET-MAD, 6 runs (109 atoms): 823 to 2,716 s each on 4 vCPUs (AMD EPYC, Intel Xeon).", "r²SCAN relaxation of the glass in our DFT code, 6 runs (109 atoms): 201 to 490 s each on 16 vCPUs (AMD EPYC, Intel Xeon).", "levels of the glass in our DFT code, once with HSE06 and twice with dielectric-dependent PBE0, 6 runs (109 atoms): 264 to 1,374 s each on 16 vCPUs (AMD EPYC, Intel Xeon).", "melt and quench of the insulator on the channel with PET-MAD, 10 runs (225 atoms): 664 to 1,146 s each on 16 vCPUs (AMD EPYC, Intel Xeon).", "r²SCAN relaxation of the stack in our DFT code, 10 runs (225 atoms): 151 to 604 s each on 16 vCPUs (AMD EPYC, Intel Xeon)."]}